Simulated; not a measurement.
{"formula": "RhPt2Bi4", "space_group": "C2/m", "property": "plasma frequency and Fermi velocity", "method": {"name": "r²SCAN", "program": "The DFT code and BoltzTraP2 26.3.1", "known_error": "In our tests on 28 metals, its plasma frequencies missed the measured ones by 13% in the median and were mostly too high, most of all in the magnets Fe and FeSn, at 1.7 and 2.6 times the measured."}, "notes": ["BoltzTraP2 interpolated the bands from 952 irreducible k-points. The sums over the Fermi surface are at 300 K, without spin–orbit coupling. The plasma frequency is Drude's, unscreened. All electrons are taken to have one mean free path λ, which isn't calculated. Correlations that make electrons heavier are left out."], "structure": {"cell": {"a": 13.268, "b": 4.18, "c": 7.127, "beta": 120.86}, "sites": [["Rh", "2a", 0, 0, 0], ["Pt", "4i", 0.2541, 0, 0.2676], ["Bi", "4i", 0.1175, 0, 0.459], ["Bi", "4i", 0.374, 0, 0.0368]], "relaxed_in": "r²SCAN", "starting_structure": "a calculated one from the Alexandria database"}, "values": {"plasma_frequency_eV": 4.73, "rms_fermi_velocity_1e5_m_per_s": 6.9, "resistivity_times_mean_free_path_1e-16_ohm_m2": 16.0, "lowest_plasma_frequency_eV": 3.75, "highest_plasma_frequency_eV": 5.55, "resistivity_times_mean_free_path_along_best_axis_1e-16_ohm_m2": 11.7, "resistivity_times_mean_free_path_along_worst_axis_1e-16_ohm_m2": 25.6}, "ground_state": {"method": "r²SCAN", "program": "dft", "energy_above_hull_meV_per_atom": 0, "magnetic_order": "none"}, "notes_on_the_results": {"notes": ["The plasma frequency is 5.55 eV along b, 4.72 at 5° from c and 3.75 at 5° from the normal to the bc plane, with a root mean square of 4.73. On their own k-mesh, these sums have 0.44 states per eV and atom at the Fermi level.", "The resistivity times λ is 11.7 × 10⁻¹⁶ Ω m² along b, 15.9 at 4° from c and 25.6 at 4° from the normal to the bc plane, with a harmonic mean of 16.0."]}, "run_times": {"this_property": ["r²SCAN single point with band energies, 5 runs (7 atoms, 288 k-points): from 10 s (bands at 320 k-points) to 26 s (bands at 952 k-points) on 16 vCPUs (AMD EPYC), summing to 86 s.", "BoltzTraP2, band interpolation and Boltzmann transport, 3 runs (7 atoms, 6 bands): from 11 s (352 irreducible k-points) to 14 s (952 irreducible k-points) on 4 vCPUs (AMD EPYC), summing to 38 s.", "Together these used 25 vCPU-minutes."]}}